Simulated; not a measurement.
{"formula": "LaGa2Al", "space_group": "Cmcm", "property": "relaxed structure and formation energy", "method": {"name": "r²SCAN", "program": "dft", "known_error": "On alloys and other crystals with few anions or none in our tests, it missed measured formation enthalpies by 0.05 eV per atom and volumes by 1.5% on average. Its competing phases and elements may have used any of our builds. Put on one zero, their energies agreed within 0.13 meV per atom in nine of ten, but about one magnetic run in fifty ended in another state."}, "notes": ["A learned potential took the relaxation's first steps, and DFT finished it. No distortion of lower symmetry was looked for, except any that an order of spins or orbitals brings, so the crystal may be unstable against one.", "The hull is built from a list of measured and predicted phases of these elements, in the same method. Most of those were relaxed by a learned potential and then loosely by DFT, which in a few left the potential's cell as it was.", "The states at the Fermi level are averaged over about 0.1 eV.", "The formation energy is relative to double hcp La, α-Ga and fcc Al."], "values": {"formation_energy_eV_per_atom": -0.605, "energy_above_hull_meV_per_atom": 62, "cohesive_energy_eV_per_atom": 3.91, "band_gap_eV": 0.0, "states_at_fermi_level_per_eV_per_atom": 0.29, "unenhanced_sommerfeld_coefficient_mJ_per_K2_per_mol_of_atoms": 0.68, "density_g_per_cm3": 5.8, "volume_Å3_per_atom": 21.86, "magnetic_order": "none", "dimensions_of_bonding": 3, "is_polar": false, "nearest_neighbours_Å": {"Ga–Al": 2.72, "La–Ga": 3.17}, "neighbours": {"La": "8 Ga (4 at 3.17, 2 at 3.33 and 2 at 3.40 Å) and 4 Al (2 at 3.28 and 2 at 3.39 Å) [distorted anticuboctahedron]", "Ga": "3 Al at 2.72 Å, 3 Ga (1 at 2.79 and 2 at 2.82 Å) and 4 La (2 at 3.17, 1 at 3.33 and 1 at 3.40 Å)", "Al": "6 Ga at 2.72 Å and 4 La (2 at 3.28 and 2 at 3.39 Å)"}, "shortest_distances_of_other_pairs_Å": {"Al–Al": 3.71}, "lowest_mixture_of_other_formulas": [{"formula": "LaGa2Al2", "space_group": "I4/mmm", "share_of_atoms": 0.625, "formation_energy_eV_per_atom": -0.551, "structure_is_from": "the Materials Project"}, {"formula": "LaGa2", "space_group": "P6/mmm", "share_of_atoms": 0.375, "formation_energy_eV_per_atom": -0.819, "structure_is_from": "the Materials Project"}], "energy_above_that_mixture_meV_per_atom": 46}, "structure": {"cell": {"a": 6.719, "b": 11.576, "c": 4.496}, "sites": [["La", "4c", 0, 0.1659, 0.25], ["Ga", "8g", 0.2079, 0.4266, 0.25], ["Al", "4c", 0, 0.6277, 0.25]], "relaxed_in": "r²SCAN", "before_relaxation": {"source": "a calculated one from the Open Quantum Materials Database", "space_group": "Cmcm", "cell": {"a": 6.719, "b": 11.46, "c": 4.536}, "sites": [["La", "4c", 0, 0.1637, 0.25], ["Ga", "8g", 0.2092, 0.4255, 0.25], ["Al", "4c", 0, 0.6346, 0.25]]}}, "notes_on_the_results": {"notes": ["The crystal lies 62 meV per atom above another structure of this formula, one built by analogy with a form of LaZn₂Al, in space group C2/m. That structure has a formation energy of −0.667 eV per atom and 21.7 Å³ per atom, and is listed with 8 atoms in its primitive cell. On its own mesh of k-points, that structure's gap is zero in r²SCAN.", "The relaxed crystal is itself among the listed phases, one from OQMD.", "No moments survive from a start with parallel spins.", "Its electrons could fill whole bands, but these overlap the next by at least 1.20 eV."]}, "run_times": {"relaxation_and_ground_state": ["The learned potential PET-MAD, first guess at the structure, which DFT may not use (8 atoms): 17 s on 4 vCPUs (Intel Xeon).", "r²SCAN single point, 4 runs (8 atoms): from 8 s (168 k-points, light settings) to 15 s (168 k-points, spin-polarised, light settings) on 4 vCPUs, summing to 47 s.", "r²SCAN relaxation, 2 runs (8 atoms): 9 s (480 k-points, 3 steps) and 11 s (252 k-points, 5 steps) on 16 vCPUs (AMD EPYC).", "r²SCAN single point with band energies (8 atoms, 240 k-points, bands at 219 k-points): 5 s on 16 vCPUs (AMD EPYC).", "Together these used 11 vCPU-minutes."]}}